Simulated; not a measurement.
{"property": "migration barrier of a dopant or an impurity", "host": "Si", "host_structure": "diamond-cubic", "guest": "In", "defect": "interstitial In", "charge": 1, "unpaired_electrons": 0, "choice_of_charge": "A rough first look in r²SCAN tried the charges +3 and +1. This one was taken as the lowest of those over part of the gap. It needn't be the stable one at a given Fermi level.", "definition": "The highest point of the lowest path that was found on which the guest can travel without end in at least one direction, counted from the defect's lowest form (a form is a relaxed local minimum), at a fixed charge and spin. As for diffusion in equilibrium, the path needn't pass through that form, though a guest that starts there has to get out of it first. The guest may take a host atom's site while that atom stays beside it (within 3.3 Å for the lowest form, unless the path has a lower one, and about 4.7 Å on the way, or 0.3 Å more in the larger cell). It leaves out the energy to form the defect, and any trapping at others.", "method": "Plane-wave PAW DFT in our DFT code, on the host's r²SCAN lattice, with the supercell fixed and all atoms free. Forms were relaxed from many starts and joined by climbing-image elastic bands, in r²SCAN at 420 eV, in 64 sites with 2×2×2 k-points. The search then went on from its low forms and hops in 216 sites with one mean-value k-point. In all it took 146 relaxations and 97 bands in r²SCAN. r²SCAN's barrier is from single points on the deciding structures, at 520 eV with 2×2×2 k-points. HSE06's adds to each of those the change from r²SCAN to HSE06 in the 64-site cell, where both relaxed the forms and the bands. HSE06 had no search of its own. The barrier has no spin polarisation. Single points at 420 eV, with the searches' k-points, then tested the lowest form and the highest saddle against r²SCAN's triplet and, if that lay under 2.5 eV above, against a start with opposite spins. Warnings about magnetism can come from those. A charged cell has a uniform background, and no correction, which would nearly cancel in a barrier. There is no zero-point, thermal, spin–orbit or added dispersion term.", "known_errors": "Against measured barriers of interstitials, r²SCAN missed 13 in covalent semiconductors, mostly silicon, by 0.11 eV on average (at worst 0.75 too low); 5 of H, Li and He in TiO₂, SnO₂ and In₂O₃ by 0.42 eV on average (at worst 1.15 too low); and 10 loosely measured ones, most in nitrides, by 0.43 eV on average (at worst 1.15 too low). HSE06 did about as well. None was of a halogen or in HfO₂, ZrO₂ or Al₂O₃, and a measured barrier can include trapping or be along a harder direction. The search can miss a lower form or path. A second one, with other random starts and twice the effort, moved 3 of 97 barriers by over 0.1 eV. VASP, on the same structures, came within 0.02 eV of 18 r²SCAN barriers of closed-shell defects in hosts with a gap, on average, and 0.11 at worst.", "migration_barrier_eV": {"r2SCAN": 1.03, "HSE06": 1.26}, "r2SCAN_barrier_is_for_travel": "in all three dimensions", "directions": {"about": "These are r²SCAN's as relaxed, and those by extent count from form A. Directions and planes are in the conventional cell, and stand for their equivalents, which together may span more dimensions than one path does. All but the lowest had a lighter search, and so are upper bounds.", "r2SCAN_barriers_by_extent_of_travel_eV": {"in all three dimensions": 0.99}, "if_it_never_rests_on_a_host_site": {"r2SCAN_barrier_eV": 1.38, "from_a_form_whose_r2SCAN_energy_is_eV": 0.42, "which_is": "In between the sites. Nearest to the guest are 4 Si at 2.57 Å and 6 Si at 2.81 to 2.82 Å."}}, "path": {"about": "Structures and energies here are r²SCAN's as relaxed, before the final single points, and energies count from form A. A letter stands for all of a form's copies by symmetry, and a hop may be taken either way. Up to five of the lowest forms are listed, with those on the path. Other atoms than those named may lie well off their sites.", "forms": {"A": {"r2SCAN_energy_eV": 0.0, "is": "In 0.5 Å from a site of Si, with a displaced Si atom 2.5 Å from it. Nearest to the guest are 2 Si at 2.43 to 2.49 Å and 3 Si at 2.71 Å."}, "B": {"r2SCAN_energy_eV": 0.11, "is": "In on a site of Si, with a displaced Si atom 2.7 Å from it. Nearest to the guest are 2 Si at 2.49 Å and 3 Si at 2.70 to 2.71 Å."}, "C": {"r2SCAN_energy_eV": 0.42, "is": "In between the sites. Nearest to the guest are 4 Si at 2.57 Å and 6 Si at 2.81 to 2.82 Å."}}, "hops": [{"hop": 1, "between": ["A", "B"], "largest_moves": "Si by 2.1 Å", "r2SCAN_energies_along_it_eV": [0.0, 0.33, 0.99, 0.71, 0.27, 0.12], "is_the_highest": true}, {"hop": 2, "between": ["A", "A"], "largest_moves": "Si by 1.4 Å, Si by 1.4 Å and In by 1.4 Å", "r2SCAN_energies_along_it_eV": [0.0, 0.23, 0.51, 0.38, 0.1, 0.0]}], "a_sequence_of_hops_that_repeats": [1, 1, 2], "at_the_highest_saddle": "Nearest to the guest are 3 Si at 2.48 to 2.56 Å and 2 Si at 2.78 to 2.84 Å."}, "other_spins_with_energies_over_this_lowest_form": [{"unpaired_electrons": 2, "lowest_form_eV": {"r2SCAN_in_the_smaller_cell": 0.96}, "top_of_its_path_eV": {"r2SCAN_in_the_smaller_cell": 1.32}}], "r2SCAN_as_relaxed_by_sites_in_the_supercell_eV": {"64": 0.97, "216": 0.99, "64, for the larger cell's form and saddle": 0.97}, "structures": {"about": "The cells are the host's r²SCAN ones. The atoms are those within 4.5 Å of the guest, in Å from it, as r²SCAN relaxed them. The saddle needn't lie beside the lowest form.", "space_group": "Fd-3m (227)", "conventional_cell_ang": [[5.444, 0.0, 0.0], [0.0, 5.444, 0.0], [0.0, 0.0, 5.444]], "supercell_ang": [[0.0, -16.332, 0.0], [-16.332, 0.0, 0.0], [0.0, 0.0, -16.332]], "lowest_form": ["In 0.00 0.00 0.00", "Si 1.40 1.40 1.40", "Si -1.43 -1.45 -1.43", "Si -1.74 1.12 -1.74", "Si 1.13 -1.75 -1.74", "Si -1.74 -1.75 1.13", "Si -0.27 2.53 2.54", "Si 2.54 2.53 -0.27", "Si 2.54 -0.29 2.54", "Si -3.02 2.44 -0.27", "Si -0.27 2.44 -3.02", "Si -3.02 -0.28 2.45", "Si 2.45 -0.28 -3.02", "Si 2.45 -3.03 -0.27", "Si -0.27 -3.03 2.45", "Si -1.63 3.80 1.08", "Si 1.08 3.80 -1.63", "Si -1.63 1.07 3.80", "Si 3.81 1.07 -1.63", "Si 1.08 -1.64 3.80", "Si 3.81 -1.64 1.08", "Si -3.09 -0.29 -3.09", "Si -0.28 -3.10 -3.09", "Si -3.09 -3.10 -0.28"], "highest_saddle": ["In 0.00 0.00 0.00", "Si -1.13 -1.53 -1.59", "Si -1.18 1.57 1.53", "Si 2.37 0.70 0.66", "Si 1.88 -1.48 1.42", "Si 1.90 1.48 -1.51", "Si -2.40 -2.73 -0.03", "Si -2.41 0.02 -2.78", "Si -2.44 0.06 2.77", "Si -2.44 2.82 0.01", "Si 0.33 -2.67 2.74", "Si 0.33 2.77 -2.71", "Si 0.36 2.80 2.76", "Si 0.40 -2.77 -2.82", "Si -3.72 -1.32 1.34", "Si 3.16 -2.76 -0.05", "Si -3.72 1.39 -1.37", "Si 3.07 0.04 2.87", "Si 3.16 0.00 -2.81", "Si 3.11 2.93 -0.02", "Si -1.00 -4.04 1.33", "Si -1.02 -1.29 4.09", "Si -1.00 1.38 -4.09", "Si -1.02 4.13 -1.34"]}, "warnings_in_any_run_including_those_set_aside": {"cutoff_below_recommended": "The cutoff of 420 eV is below the recommended 500 eV.", "neb_end_point": "The last end point has a residual force of 0.0929 eV/Å, so the barrier from this end point is underestimated.", "lost_moment": "An atom or the cell lost its initial magnetic moment.", "changed_spin": "The magnetic moment of an atom or the cell changed by 0.1 Bohr magnetons between two SCF runs.", "barrier_in_doubt": "The path is highest at an end point, so it has no barrier, to the accuracy of force_tolerance.", "neb_electronic_states": "The barrier may be based on energies from two different electronic states.", "gap_may_close": "The band gap may be spurious or overestimated because this calculation uses exact exchange with too few k-points."}, "run_times": ["a first look at one charge, with several r²SCAN relaxations side by side, in our DFT code (65 atoms): 159 s on 16 vCPUs (AMD EPYC).", "a stretch of the search, which is many r²SCAN relaxations and elastic bands, in our DFT code, 8 runs (65 to 217 atoms): 519 to 6,565 s each on 16 vCPUs (AMD EPYC).", "r²SCAN single point, in our DFT code, 6 runs (65 atoms): 15 to 30 s each on 16 vCPUs (AMD EPYC).", "r²SCAN single point, at the higher cutoff and on the finer mesh, in our DFT code, 4 runs (217 atoms): 153 to 208 s each on 16 vCPUs (AMD EPYC).", "relaxations in r²SCAN and then in HSE06, in our DFT code, 2 runs (65 atoms): 86 to 103 s each on 16 vCPUs (AMD EPYC).", "elastic bands in r²SCAN and then in HSE06, with their ends' relaxations, in our DFT code, 2 runs (65 atoms): 470 to 590 s each on 16 vCPUs (AMD EPYC).", "HSE06 single point, in our DFT code (65 atoms): 120 s on 16 vCPUs (AMD EPYC).", "r²SCAN single points that test a closed shell against spin-polarised states, in our DFT code (217 atoms): 455 s on 16 vCPUs (AMD EPYC).", "r²SCAN and HSE06 single points that test a closed shell against spin-polarised states, in our DFT code, 2 runs (65 atoms): 356 to 391 s each on 16 vCPUs (AMD EPYC)."]}